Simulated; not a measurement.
{"formula": "V2FeGa", "space_group": "F-43m", "property": "relaxed structure and formation energy", "method": {"name": "r²SCAN", "program": "dft", "known_error": "On magnetic metals in our tests, it missed measured formation enthalpies by 0.08 eV per atom and volumes by 2% on average. Its competing phases and elements may have used any of our builds. Put on one zero, their energies agreed within 0.13 meV per atom in nine of ten, but about one magnetic run in fifty ended in another state."}, "notes": ["A learned potential took the relaxation's first steps, and DFT finished it. No distortion of lower symmetry was looked for, except any that an order of spins or orbitals brings, so the crystal may be unstable against one.", "The hull is built from a list of measured and predicted phases of these elements, in the same method. Most of those were relaxed by a learned potential and then loosely by DFT, which in a few left the potential's cell as it was.", "In our tests the cohesive energies of 22 transition metals missed by 0.4 eV per atom on average, and a compound carries its elements' errors in proportion.", "The states at the Fermi level are averaged over about 0.1 eV.", "A label such as V1 counts that element's sites, in the structure's order.", "The formation energy is relative to bcc V, ferromagnetic bcc Fe and α-Ga.", "r²SCAN puts the magnetic metals Cr, Fe and Co too low in energy beside many of their compounds, so one that has been made can seem unstable, most of all where that element is among its competing phases. In our tests, the formation energies of CoSb, Co₂P, Zr₂Co, HfCo₂, FeGe, FeSi and Cr₃Si lay about 0.1 to 0.2 eV per atom above measured ones, but those of Pt's alloys with Cr or Fe (CrPt₃, FePt, FePt₃ and Fe₃Pt) lay about as far below.", "r²SCAN can give a metal moments that are too large, or that the real one lacks, and can choose the wrong order.", "r²SCAN's large moments on V made several metals' volumes over 5% too large in our tests."], "values": {"formation_energy_eV_per_atom": -0.19, "energy_above_hull_meV_per_atom": 41, "cohesive_energy_eV_per_atom": 4.4, "band_gap_eV": 0.0, "states_at_fermi_level_per_eV_per_atom": 0.12, "unenhanced_sommerfeld_coefficient_mJ_per_K2_per_mol_of_atoms": 0.28, "density_g_per_cm3": 7.28, "volume_Å3_per_atom": 12.98, "magnetic_order": "ferrimagnetic", "kind_of_order_is_decided_in_this_method": true, "net_moment_μB_per_formula_unit": 2.95, "dimensions_of_bonding": 3, "is_polar": false, "nearest_neighbours_Å": {"V–Fe": 2.56, "V–Ga": 2.56, "V–V": 2.56}, "neighbours": {"V1": "4 V at 2.56 Å, 4 Ga at 2.56 Å and 6 Fe at 2.96 Å", "V2": "4 Fe at 2.56 Å, 4 V at 2.56 Å and 6 Ga at 2.96 Å", "Fe": "10 V (4 at 2.56 and 6 at 2.96 Å) and 4 Ga at 2.56 Å", "Ga": "10 V (4 at 2.56 and 6 at 2.96 Å) and 4 Fe at 2.56 Å"}, "lowest_mixture_of_other_formulas": [{"formula": "VFe3", "space_group": "Immm", "share_of_atoms": 0.333, "formation_energy_eV_per_atom": -0.115, "structure_is_from": "our own calculations"}, {"formula": "V3Ga", "space_group": "Fm-3m", "share_of_atoms": 0.333, "formation_energy_eV_per_atom": -0.278, "structure_is_from": "our own calculations"}, {"formula": "VGa", "space_group": "P4/mmm", "share_of_atoms": 0.333, "formation_energy_eV_per_atom": -0.301, "structure_is_by_analogy": true}], "energy_above_that_mixture_meV_per_atom": 41}, "structure": {"cell": {"a": 5.922}, "sites": [["V", "4a", 0, 0, 0], ["V", "4c", 0.25, 0.25, 0.25], ["Fe", "4b", 0.5, 0.5, 0.5], ["Ga", "4d", 0.75, 0.75, 0.75]], "relaxed_in": "r²SCAN", "before_relaxation": {"source": "a calculated one from the Open Quantum Materials Database", "space_group": "F-43m", "cell": {"a": 5.899}, "sites": [["V", "4a", 0, 0, 0], ["V", "4c", 0.25, 0.25, 0.25], ["Fe", "4b", 0.5, 0.5, 0.5], ["Ga", "4d", 0.75, 0.75, 0.75]]}}, "notes_on_the_results": {"notes": ["Another structure of this formula, one from Alexandria in space group Ama2, lies 10 meV per atom above the crystal.", "It has no gap, as the valence and conduction bands overlap, by at least 0.42 eV."]}, "run_times": {"relaxation_and_ground_state": ["The learned potential PET-OMat, first guess at the structure, which DFT may not use (4 atoms): 6 s on 4 vCPUs (Intel Xeon).", "r²SCAN single point, 2 runs (4 atoms, spin-polarised): 15 s (6×6×6 k-mesh) and 16 s (8×8×8 k-mesh, light settings) on 4 vCPUs (Intel Xeon).", "r²SCAN relaxation (4 atoms, 9×9×9 k-mesh, spin-polarised, 6 steps): 17 s on 4 vCPUs (Intel Xeon).", "r²SCAN relaxation, 2 runs (spin-polarised): 12 s (4 atoms, 16×16×16 k-mesh, 2 steps) and 20 s (8 atoms, 392 k-points, 5 steps) on 16 vCPUs (Intel Xeon).", "r²SCAN single point, 16 runs: from 6 s (4 atoms, 9×9×9 k-mesh, light settings) to 62 s (8 atoms, 864 k-points, spin-polarised) on 4 vCPUs (Intel Xeon), summing to 5.4 min.", "r²SCAN single point with band energies, 3 runs (4 atoms, 16×16×16 k-mesh, spin-polarised): from 31 s (bands at 19 k-points) to 34 s (bands at 145 k-points) on 4 vCPUs (Intel Xeon), summing to 96 s.", "r²SCAN single point with band energies (4 atoms, 16×16×16 k-mesh, bands at 414 k-points, spin-polarised): 11 s on 16 vCPUs (Intel Xeon).", "Together these used 43 vCPU-minutes."]}}